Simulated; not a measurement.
{"fragment": "CH3CH(O)CH2NCH2", "formula": "C4H8NO", "face": "δ-Ni₂Si(100)", "about": "Part of a network of reactions for the thermal atomic layer deposition of Ni2Si on itself. The slab was cut from the crystal at rev-vdW-DF2's lattice (a = 5.016, b = 3.715, c = 7.040 Å), and is 6.9 Å thick, with its lowest 44% of atoms held and Ni outermost. In rev-vdW-DF2 it had the lowest surface energy, by only 1 to 3%, of 57 endings of 9 low-index faces that aren't polar, each in its smallest cell, at chemical potentials midway between those of the film's equilibria with its two neighbouring solids. In rev-vdW-DF2's tests of this slab with Cl, CO and an adatom, a finer k-mesh than the energies' moved an energy of adsorption by up to 0.007 eV (0.5%), a wider cell (where the site was the same) by 0.009 eV (0.7%), and more held layers by 0.07 eV (5.0%), where the percentages are of those energies' mean size. The film is taken to be this form of the crystal, though it may grow in another, or be amorphous.", "method": "Plane-wave PAW DFT. rev-vdW-DF2 made the structures and vibrations, from starts that learned potentials proposed, and r²SCAN+rVV10, optB88-vdW and RPBE are single points on those structures. optB88-vdW is close kin to rev-vdW-DF2, so their agreement shows little, and RPBE has no dispersion, so it binds large fragments too weakly. A star marks what is adsorbed. Each fragment is alone in its cell on a clean face, where a film that grows is crowded and rough. Energies are electronic, with no zero-point energy unless they say so. The slab is Ni48Si24, with its lowest 32 atoms held, in a cell of 1.05 nm² by 25 Å, with a dipole correction. Its k-mesh is 2×2 shifted for structures and 3×3 for energies, which are extrapolated from a Gaussian smearing of 0.2 eV. Each energy had a search for lower electronic states. rev-vdW-DF2's also tested for a magnet, and the other methods have spin only where it found one. Free molecules and solids were relaxed in rev-vdW-DF2 too, in cells and meshes of their own, and each method has one cutoff for them and the slab. Atoms count as bonded within 1.22 times the sum of their covalent radii plus 0.1 Å, and hollows of different stacking aren't told apart. Wavenumbers are with the slab held still, so by the reduced mass the stretch of a bond to one of its atoms is too low, by up to about half where that atom is much the lighter.", "search": "The learned potential PET-MAD relaxed 112 starts, which were made by docking it at random sites. It then tried 96 changes to the lowest. Another learned potential relaxed 144 more starts. DFT relaxed 5 of the proposed structures.", "known_errors": ["Against 9 binding energies of H, O and small molecules on Ru, Rh and Ir, derived from measurements, the mean absolute error was 0.33 eV (29% of the mean size) in rev-vdW-DF2, 0.49 (43%) in r²SCAN+rVV10, 0.33 (29%) in optB88-vdW and 0.29 (25%) in RPBE. In rev-vdW-DF2, all of them were too strong. RPBE's error is mostly that of NH₃ and two alkanes, which it binds too weakly or not at all. In rev-vdW-DF2, 7 differences between them of over 0.2 eV (0.61 on average) were 25% off, and 100% had the right sign. So rev-vdW-DF2 missed our pass mark (0.2 eV and 25%, with differences under 50% off and 85% right in sign). Trends between faces are barely tested. No measured case had a halogen, a precursor or a large ligand, or was on Mo or a compound.", "A random 75 early fragments were searched again, about three times as hard and from another seed. In rev-vdW-DF2 that found a state over 0.1 eV lower (3% of a mean formation energy) in 6 of them, by at most 0.8 eV. The larger ones among them had had about 50 to 65 starts on PET-MAD, where later ones have 112."], "first_starts_that_became_something_else_on_PET-MAD": {"CH3C(O)CH2NCH2* + H*": 6, "cyclo[CH(CH3)CH2NCH2O]*": 3}, "formation_energy_eV": {"reaction": "4 CH4(g) + NH3(g) + H2O(g) → CH3CH(O)CH2NCH2* + 6.5 H2(g)", "rev-vdW-DF2": 2.94, "r²SCAN+rVV10": 3.29, "optB88-vdW": 2.76, "RPBE": 4.92, "range": "2.16 eV, 62% of their mean size (0.53 eV without RPBE)", "signs": "agree"}, "in_rev-vdW-DF2": {"bonded": "N to 1 Ni; O to 1 Ni and 1 Si", "bonds_to_the_slab_Å": {"N4–Ni(s)": [1.93], "O14–Si(s)": [1.72], "O14–Ni(s)": [2.12]}, "own_bonds_Å": {"C1–N4": 1.29, "N4–C5": 1.47, "C5–C8": 1.54, "C8–C10": 1.52, "C8–O14": 1.44}, "bader_charge_e": -0.74, "bader_charges_e": {"C1": 0.63, "N4": -1.11, "C5": 0.32, "C8": 0.48, "C10": 0.03, "O14": -1.3}, "work_function_eV": {"clean": 4.95, "with_it": 3.69}, "d_band_centre_of_the_bonded_atoms_when_clean_eV": -1.49, "largest_move_of_a_slab_atom_Å": 0.13, "wavenumbers_cm-1": "43 58 103 131 172 225 243 260 276 349 416 490 539 597 651 858 893 916 954 967 1057 1099 1104 1180 1236 1283 1311 1335 1359 1408 1424 1432 1442 1591 2881 2915 2942 2973 2975 3012 3018 3102", "poses_and_their_eV_above_it_on_the_structures_mesh": [["N to 1 Ni; O to 1 Ni and 1 Si", 0.0], ["C to 1 Ni; H to 1 Ni; N to 1 Ni; O to 1 Ni and 1 Si", 0.03], ["N to 1 Ni; O to 1 Ni and 1 Si", 0.07], ["C to 1 Ni; N to 1 Ni and 1 Si; O to 1 Ni and 1 Si", 0.29], ["C to 1 Ni; N to 2 Ni; O to 1 Ni and 1 Si", 0.31]], "structure_Å": "C1 0.00 0.00 2.74; H2 -0.01 -0.21 3.82; H3 0.86 0.51 2.31; N4 -0.98 -0.35 1.99; C5 -2.11 -1.03 2.65; H6 -1.89 -1.16 3.72; H7 -3.00 -0.39 2.55; C8 -2.45 -2.39 2.03; H9 -1.51 -2.93 1.77; C10 -3.31 -3.23 2.95; H11 -2.76 -3.49 3.87; H12 -3.60 -4.16 2.44; H13 -4.23 -2.69 3.22; O14 -3.20 -2.16 0.82; Ni(s) -0.95 0.00 0.09; Si(s) -2.50 -1.56 -0.63; Ni(s) -4.16 -3.38 -0.62"}, "run_times": ["a search for a fragment's poses with the learned potential PET-MAD (86 atoms): 684 s on 16 vCPUs (AMD EPYC).", "relaxations with a learned potential, and not DFT (86 atoms): 34 s on one shared H100.", "rev-vdW-DF2 relaxation of a slab, 6 runs (72 to 86 atoms): 23 to 265 s each on 16 vCPUs (AMD EPYC, Intel Xeon).", "rev-vdW-DF2 single point on a slab, with a search for lower electronic states, 4 runs (72 to 86 atoms): 17 to 291 s each on 16 vCPUs (AMD EPYC).", "r²SCAN+rVV10 single point on a slab, with a search for lower electronic states, 2 runs (72 to 86 atoms): 100 to 180 s each on 16 vCPUs (AMD EPYC).", "optB88-vdW single point on a slab, with a search for lower electronic states, 2 runs (72 to 86 atoms): 37 to 63 s each on 16 vCPUs (AMD EPYC).", "RPBE single point on a slab, with a search for lower electronic states, 2 runs (72 to 86 atoms): 30 to 45 s each on 16 vCPUs (AMD EPYC).", "rev-vdW-DF2 force constants of an adsorbate by finite differences in the DFT code, 3 runs (86 atoms): 477 to 1,421 s each on 16 vCPUs (AMD EPYC, Intel Xeon)."]}